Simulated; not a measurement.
{"material": "amorphous Sm₀.₉Si₀.₁O₁.₅₅ on 4H-SiC", "family": "amorphous insulators on GaN and silicon carbide", "design": {"channel": "4H-SiC", "host": "Sm", "guest": "Si", "share": 0.1, "nitrogen": 0}, "what": "one cell of amorphous Sm₀.₉Si₀.₁O₁.₅₅", "formula": "Sm34O59Si4", "method": "Quenched from the melt with the learned potential PET-MAD, which also gave the vibrations, and relaxed with its cell in r²SCAN (our DFT code). The gap with vibrations is from one snapshot, so its difference from the gap at rest is noisy. A gap is at Γ. It passes over one filled level for every 20 anions, and up to as many empty ones that are spread over fewer than ten atoms. The optical permittivity is from r²SCAN in VASP.", "check_against_measurements": {"summary": "Barriers for holes were compared with 18 photoemission values from three groups, mostly of simple oxides on GaN. A change of insulator within one group's values was 0.63 eV off, against 1.03 eV for predicting no change, but among the metal oxides alone it was hardly better than predicting no change. Barriers for electrons failed the same check (1.6 eV off, no better than no change), and oxynitrides, the interface's own dipole and the other properties are unchecked.", "properties": {"barrier for holes": {"bar": "missed, with an error in a change of 0.63 eV, where 0.5 was allowed and predicting no change gives 1.03", "least_change_taken_as_resolved": "0.65 eV"}}, "failed": {"barrier for electrons": "an error in a change of 1.63 eV, against a bar of 0.50 and 1.60 for predicting no change"}}, "caveats": ["The learned potential treated Sm as Y. DFT has Sm with its 4f shell in the core, so the edges leave out any 4f levels.", "The hybrid's gaps of these glasses can miss those of real films by about 2 eV either way. Silica's is 9.9 eV against a measured 8.9 (Afanas'ev and Stesmans, 2000), and MgO's barriers on GaN are 2.3 eV for holes and 0.1 for electrons, against a measured 1.2 and 2.8 (Supardan and colleagues, 2019)."], "caution": "Some of these results are doubtful; see the notes after them.", "quench_ps": 14.1, "partly_crystallised": false, "density_g_cm3": 6.717, "optical_permittivity_zz": 3.799, "gap_ev": {"r2scan": 4.116, "hse06": 5.089, "dielectric_dependent_pbe0": 5.934, "dielectric_dependent_pbe0_with_vibrations": 5.747}, "cations": {"Si": {"anions_around": 4.0, "median_bond_angstrom": 1.636}, "Sm": {"anions_around": 6.324, "median_bond_angstrom": 2.355}}, "largest_force_left_ev_angstrom": 0.024, "structure_from_learned_potential": {"lattice_angstrom": [[11.248, 0.0, 0.0], [0.0, 11.248, 0.0], [0.0, 0.0, 11.248]], "sites_fractional": [["O", 0.7472, 0.8695, 0.1622], ["Sm", 0.9013, 0.0651, 0.2779], ["Si", 0.053, 0.5626, 0.7735], ["Si", 0.4486, 0.0747, 0.0026], ["O", 0.5277, 0.226, 0.6096], ["O", 0.5491, 0.397, 0.1158], ["O", 0.8748, 0.7612, 0.9938], ["Sm", 0.1485, 0.8509, 0.2863], ["O", 0.0664, 0.8769, 0.8905], ["Sm", 0.1573, 0.4691, 0.006], ["O", 0.015, 0.4465, 0.8516], ["Sm", 0.1598, 0.1118, 0.4788], ["Sm", 0.6978, 0.9833, 0.0084], ["O", 0.506, 0.6907, 0.198], ["O", 0.7907, 0.1268, 0.124], ["O", 0.5159, 0.9539, 0.3587], ["O", 0.781, 0.7784, 0.6252], ["Sm", 0.6668, 0.3103, 0.7261], ["O", 0.7888, 0.4105, 0.1643], ["O", 0.0045, 0.7047, 0.4697], ["O", 0.3255, 0.1165, 0.0691], ["Si", 0.8493, 0.769, 0.1348], ["O", 0.1271, 0.5037, 0.6623], ["Sm", 0.1499, 0.2615, 0.2191], ["O", 0.4471, 0.6277, 0.9171], ["Sm", 0.4271, 0.3391, 0.9834], ["Sm", 0.1487, 0.3073, 0.7359], ["O", 0.7677, 0.9458, 0.4085], ["O", 0.7721, 0.1928, 0.3643], ["Sm", 0.329, 0.5685, 0.7403], ["O", 0.257, 0.9814, 0.5929], ["O", 0.3657, 0.4876, 0.569], ["O", 0.1532, 0.637, 0.8506], ["O", 0.7022, 0.6196, 0.4036], ["Sm", 0.6633, 0.2525, 0.2049], ["Sm", 0.3305, 0.5396, 0.2448], ["Sm", 0.841, 0.5931, 0.5482], ["O", 0.2825, 0.2161, 0.3578], ["O", 0.0279, 0.2169, 0.6084], ["Sm", 0.6392, 0.8093, 0.3374], ["O", 0.775, 0.1736, 0.6233], ["O", 0.804, 0.6454, 0.1908], ["O", 0.9324, 0.4657, 0.4379], ["Sm", 0.6336, 0.5398, 0.2213], ["Sm", 0.398, 0.7617, 0.0545], ["Sm", 0.552, 0.5591, 0.5201], ["Sm", 0.9531, 0.4964, 0.2426], ["O", 0.5143, 0.9718, 0.6126], ["O", 0.2239, 0.8679, 0.1001], ["Sm", 0.9147, 0.8698, 0.5088], ["O", 0.471, 0.1582, 0.8854], ["O", 0.5305, 0.205, 0.3548], ["O", 0.2872, 0.3784, 0.1201], ["O", 0.4875, 0.4713, 0.3556], ["O", 0.267, 0.7127, 0.3651], ["Sm", 0.4077, 0.085, 0.2666], ["Sm", 0.0864, 0.7416, 0.0232], ["Sm", 0.6032, 0.8161, 0.6843], ["O", 0.0533, 0.1019, 0.1314], ["O", 0.6909, 0.5845, 0.9127], ["O", 0.4839, 0.9356, 0.9994], ["O", 0.6851, 0.8724, 0.8463], ["O", 0.5336, 0.426, 0.8335], ["Sm", 0.3923, 0.0914, 0.7035], ["Sm", 0.9247, 0.2026, 0.0069], ["Sm", 0.4056, 0.3122, 0.479], ["Sm", 0.9216, 0.1132, 0.7382], ["O", 0.2768, 0.227, 0.6146], ["O", 0.289, 0.9826, 0.8355], ["O", 0.9406, 0.6417, 0.7372], ["O", 0.804, 0.3083, 0.8803], ["O", 0.2699, 0.7248, 0.6298], ["O", 0.0001, 0.5736, 0.0658], ["O", 0.8541, 0.0346, 0.9017], ["O", 0.0711, 0.1752, 0.8646], ["O", 0.1565, 0.4812, 0.3143], ["Sm", 0.8419, 0.4831, 0.9724], ["Sm", 0.3714, 0.8586, 0.483], ["Si", 0.5641, 0.5677, 0.8527], ["Sm", 0.1643, 0.0245, 0.9807], ["O", 0.9842, 0.9407, 0.6737], ["O", 0.5481, 0.1227, 0.1007], ["O", 0.9782, 0.8094, 0.191], ["O", 0.2523, 0.6292, 0.0875], ["O", 0.7166, 0.4478, 0.6026], ["O", 0.0334, 0.9713, 0.396], ["Sm", 0.8888, 0.2865, 0.4867], ["Sm", 0.1751, 0.8686, 0.726], ["O", 0.0227, 0.3509, 0.1025], ["Sm", 0.8723, 0.83, 0.8142], ["O", 0.0189, 0.2129, 0.357], ["Sm", 0.6346, 0.0936, 0.4829], ["Sm", 0.1617, 0.594, 0.483], ["O", 0.5432, 0.6261, 0.7186], ["O", 0.273, 0.9765, 0.3525], ["O", 0.5303, 0.7489, 0.5013], ["O", 0.2772, 0.4032, 0.8578]]}, "structure_after_r2scan": {"lattice_angstrom": [[11.479, -0.173, 0.031], [-0.173, 11.644, -0.182], [0.031, -0.182, 11.415]], "sites_fractional": [["O", 0.7455, 0.8876, 0.1442], ["Sm", 0.9017, 0.0584, 0.2694], ["Si", 0.0688, 0.5765, 0.7724], ["Si", 0.4494, 0.0818, 0.9966], ["O", 0.5261, 0.2159, 0.6047], ["O", 0.5569, 0.3948, 0.1043], ["O", 0.8707, 0.7453, 0.992], ["Sm", 0.1406, 0.8344, 0.2912], ["O", 0.0596, 0.8769, 0.8921], ["Sm", 0.1543, 0.4799, 0.0126], ["O", 0.9996, 0.4862, 0.8539], ["Sm", 0.1581, 0.0998, 0.4736], ["Sm", 0.689, 0.9985, 0.0013], ["O", 0.4987, 0.6953, 0.1988], ["O", 0.7899, 0.1357, 0.1206], ["O", 0.5158, 0.9488, 0.3498], ["O", 0.7807, 0.7673, 0.636], ["Sm", 0.6623, 0.3011, 0.7356], ["O", 0.7874, 0.4307, 0.1879], ["O", 0.0111, 0.7043, 0.4149], ["O", 0.3291, 0.1297, 0.0547], ["Si", 0.84, 0.7863, 0.1254], ["O", 0.1416, 0.4997, 0.6754], ["Sm", 0.1394, 0.2829, 0.2291], ["O", 0.4574, 0.6267, 0.921], ["Sm", 0.4196, 0.3353, 0.9843], ["Sm", 0.1554, 0.3042, 0.732], ["O", 0.7674, 0.9389, 0.4095], ["O", 0.7708, 0.1874, 0.3631], ["Sm", 0.3387, 0.5637, 0.743], ["O", 0.2543, 0.97, 0.5903], ["O", 0.3798, 0.4771, 0.5716], ["O", 0.1659, 0.6445, 0.8568], ["O", 0.7363, 0.6002, 0.409], ["Sm", 0.6652, 0.2569, 0.2081], ["Sm", 0.3303, 0.5478, 0.255], ["Sm", 0.8371, 0.58, 0.5814], ["O", 0.2784, 0.2031, 0.3494], ["O", 0.0287, 0.2165, 0.6037], ["Sm", 0.6385, 0.8074, 0.3267], ["O", 0.7748, 0.1737, 0.6225], ["O", 0.7808, 0.6827, 0.1998], ["O", 0.9546, 0.475, 0.4703], ["Sm", 0.6234, 0.5413, 0.211], ["Sm", 0.3961, 0.7647, 0.0539], ["Sm", 0.5616, 0.551, 0.5184], ["Sm", 0.9158, 0.5573, 0.2863], ["O", 0.5128, 0.9616, 0.6077], ["O", 0.219, 0.8735, 0.1011], ["Sm", 0.9096, 0.8508, 0.4981], ["O", 0.4803, 0.1529, 0.8784], ["O", 0.5268, 0.1963, 0.3495], ["O", 0.2859, 0.3913, 0.1227], ["O", 0.496, 0.4699, 0.3483], ["O", 0.2646, 0.7035, 0.3719], ["Sm", 0.3998, 0.074, 0.2572], ["Sm", 0.0818, 0.7443, 0.0254], ["Sm", 0.5987, 0.811, 0.6853], ["O", 0.0505, 0.1122, 0.13], ["O", 0.6934, 0.5752, 0.9147], ["O", 0.4729, 0.9458, 0.0028], ["O", 0.6799, 0.8695, 0.8492], ["O", 0.5269, 0.4279, 0.8324], ["Sm", 0.3905, 0.0816, 0.699], ["Sm", 0.9282, 0.2037, 0.9988], ["Sm", 0.4052, 0.3033, 0.4757], ["Sm", 0.9241, 0.1038, 0.725], ["O", 0.278, 0.2165, 0.6116], ["O", 0.2861, 0.9762, 0.8333], ["O", 0.9907, 0.6678, 0.7059], ["O", 0.8013, 0.312, 0.8893], ["O", 0.2797, 0.7176, 0.6318], ["O", 0.9968, 0.5829, 0.1046], ["O", 0.8532, 0.0303, 0.8923], ["O", 0.0729, 0.1724, 0.8541], ["O", 0.1726, 0.4638, 0.3368], ["Sm", 0.8457, 0.484, 0.9917], ["Sm", 0.3731, 0.8479, 0.4805], ["Si", 0.5682, 0.5634, 0.8552], ["Sm", 0.1621, 0.0258, 0.9828], ["O", 0.9833, 0.9318, 0.6638], ["O", 0.5468, 0.1316, 0.0936], ["O", 0.9641, 0.835, 0.1805], ["O", 0.2479, 0.6398, 0.101], ["O", 0.7139, 0.4357, 0.6098], ["O", 0.0295, 0.9633, 0.3941], ["Sm", 0.8905, 0.2867, 0.4878], ["Sm", 0.1708, 0.8566, 0.7239], ["O", 0.0232, 0.3542, 0.083], ["Sm", 0.8702, 0.8336, 0.8169], ["O", 0.0151, 0.2041, 0.3609], ["Sm", 0.6328, 0.089, 0.478], ["Sm", 0.1499, 0.5857, 0.4898], ["O", 0.5538, 0.6194, 0.7226], ["O", 0.2717, 0.9623, 0.354], ["O", 0.5409, 0.7375, 0.4899], ["O", 0.2741, 0.4065, 0.8635]]}, "notes_on_the_results": {"known_limit": "Against 12 measured cases on GaN and SiC, ten of this method's conduction edges were within about 0.8 eV, as often high as low. MgO's was about 3 eV too low, and that of an oxide of Al and Ti 1.5 eV too high. So a change in the barrier for electrons between insulators was no better than predicting none. Where our DFT code holds a lanthanide's 4f shell in the core, it uses pslibrary's PAW files with an added f projector. That projector was set by agreement with VASP, so a repeat in VASP isn't wholly independent. "}, "run_times": ["r²SCAN and HSE06 on the channel's crystal in our DFT code (8 atoms): 8 s on 16 vCPUs (Intel Xeon).", "melt, quench and vibrations of the glass with PET-MAD, 6 runs (97 atoms): 747 to 2,359 s each on 4 vCPUs (AMD EPYC, Intel Xeon).", "r²SCAN relaxation of the glass in our DFT code, 6 runs (97 atoms): 131 to 551 s each on 16 vCPUs (AMD EPYC, Intel Xeon).", "levels of the glass in our DFT code, once with HSE06 and twice with dielectric-dependent PBE0, 6 runs (97 atoms): 190 to 382 s each on 16 vCPUs (AMD EPYC).", "melt and quench of the insulator on the channel with PET-MAD, 10 runs (272 atoms): 1,001 to 2,821 s each on 16 vCPUs (AMD EPYC).", "r²SCAN relaxation of the stack in our DFT code, 10 runs (368 atoms): 219 to 696 s each on 16 vCPUs (AMD EPYC, Intel Xeon)."]}